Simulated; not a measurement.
{"formula": "NpBr3·6H2O", "space_group": "P2/c", "property": "relaxed structure and formation energy", "method": {"name": "r²SCAN+rVV10", "program": "dft", "known_error": "On molecular and organic crystals with hydrogen in our tests, none with a Hubbard U, it put 14 formation energies 0.1 eV per atom below their measured enthalpies, and made volumes 5% too small, on average."}, "notes": ["A learned potential took the relaxation's first steps, and DFT finished it. No distortion of lower symmetry was looked for, except any that an order of spins or orbitals brings, so the crystal may be unstable against one.", "The values with spin–orbit coupling rest on a further run, with no atom moved and the spins started along c. All the others leave it out. With Pa to Cm we haven't tested the coupling's effect on the formation energy against measurement, and it can differ much between functionals and between programs.", "The hull is built from a list of measured and predicted phases of these elements, in the same method. Most of those were relaxed by a learned potential and then loosely by DFT, which in a few left the potential's cell as it was.", "In our tests the cohesive energies of Th to Cm missed by up to 1 eV per atom.", "The formation energy leaves out zero-point energy, which matters with so much hydrogen.", "The cohesive energy is relative to free atoms, and not to free molecules.", "A label such as O1 counts that element's sites, in the structure's order.", "Our list of phases has no other structure of this formula, so none was compared.", "A partly filled 5f shell has several states in r²SCAN, and a calculation can end in one that is up to 0.1 eV per atom above the lowest, with another gap and another ranking of the magnetic orders.", "The moments on neptunium are the spins alone, without the orbital moment, which opposes the spin and is usually as large or larger. The real moments on neptunium, and their order, may be quite different, or they may vanish.", "Neptunium has no stable isotope, so this crystal is radioactive.", "Its gap is called direct or indirect in the zone of the magnetic cell, which is twice as large as the crystal's primitive cell and folds its bands. r²SCAN puts the filled 5f levels of neptunium too high and the empty ones too low, so the real gap may be much wider than r²SCAN's, as it was by 1.5 to 2 eV in our tests of three dioxides.", "With spin–orbit coupling a gap in r²SCAN+rVV10 is usually too narrow, so it needn't be nearer the real one than the gap without.", "r²SCAN+rVV10 can choose the wrong magnetic order, or give one to a crystal that really has none."], "caution": "Some of these results are doubtful; see the notes after them.", "values": {"formation_energy_eV_per_atom": -1.265, "energy_above_hull_meV_per_atom": 0, "cohesive_energy_eV_per_atom": 3.74, "band_gap_eV": 2.11, "gap_is_direct": true, "least_direct_gap_eV": 2.11, "density_g_per_cm3": 3.55, "volume_Å3_per_atom": 12.44, "magnetic_order": "antiferromagnetic", "kind_of_order_is_decided_in_this_method": false, "net_moment_μB_per_formula_unit": 0.0, "formation_energy_with_spin_orbit_eV_per_atom": -1.249, "band_gap_with_spin_orbit_eV": 1.9, "dimensions_of_bonding": 0, "is_polar": false, "nearest_neighbours_Å": {"O–H": 0.97, "H–Br": 2.27, "Np–O": 2.46}, "neighbours": {"Np": "6 O (2 at 2.46 and 4 at 2.49 Å) and 2 Br at 2.99 Å", "O1, O2 and O3": "2 H at 0.97 to 0.98 Å (104 to 105° apart) and 1 Np at 2.46 to 2.49 Å", "H1, H2, H3, H4, H5 and H6": "1 O at 0.97 to 0.98 Å, facing 1 Br at 2.27 to 2.43 Å (O–H···Br 160 to 177°)", "Br1": "4 H (2 at 2.34 and 2 at 2.35 Å)", "Br2": "3 H (1 at 2.27, 1 at 2.28 and 1 at 2.33 Å) (bonded to other atoms) and 1 Np at 2.99 Å"}, "lowest_mixture_of_other_formulas": [{"formula": "(H3O)Br·2H2O", "space_group": "Cc", "share_of_atoms": 0.818, "formation_energy_eV_per_atom": -0.978, "structure_is_from": "the Materials Project"}, {"formula": "NpBr3", "space_group": "P6_3/m", "share_of_atoms": 0.083, "formation_energy_eV_per_atom": -1.952, "structure_is_from": "the Materials Project"}, {"formula": "NpO2", "space_group": "Fm-3m", "share_of_atoms": 0.074, "formation_energy_eV_per_atom": -3.705, "structure_is_from": "the Materials Project"}, {"formula": "H2", "space_group": "I4/mmm", "share_of_atoms": 0.025, "formation_energy_eV_per_atom": -0.004, "structure_is_from": "the Materials Project"}], "energy_above_that_mixture_meV_per_atom": -28}, "structure": {"cell": {"a": 8.144, "b": 6.73, "c": 12.485, "beta": 126.85}, "sites": [["Np", "2e", 0, 0.1586, 0.25], ["O", "4g", 0.0564, 0.4278, 0.1427], ["O", "4g", 0.2763, 0.067, 0.2292], ["O", "4g", 0.3247, 0.3224, 0.4334], ["H", "4g", 0.0291, 0.4525, 0.8891], ["H", "4g", 0.1942, 0.475, 0.179], ["H", "4g", 0.2617, 0.1016, 0.1476], ["H", "4g", 0.3405, 0.0638, 0.7542], ["H", "4g", 0.362, 0.3487, 0.5224], ["H", "4g", 0.4511, 0.2729, 0.4504], ["Br", "2f", 0.5, 0.6343, 0.25], ["Br", "4g", 0.2147, 0.1665, 0.9524]], "relaxed_in": "r²SCAN+rVV10", "before_relaxation": {"source": "a guess, made by putting other elements into another crystal's structure, and relaxing or resizing it with learned potentials", "space_group": "P2/c", "cell": {"a": 8.262, "b": 6.842, "c": 12.643, "beta": 127.13}, "sites": [["Np", "2e", 0, 0.1555, 0.25], ["O", "4g", 0.0596, 0.4245, 0.1492], ["O", "4g", 0.2551, 0.0569, 0.217], ["O", "4g", 0.324, 0.2998, 0.4373], ["H", "4g", 0.0262, 0.4581, 0.8841], ["H", "4g", 0.196, 0.4686, 0.1832], ["H", "4g", 0.2423, 0.0971, 0.1378], ["H", "4g", 0.3183, 0.0722, 0.7402], ["H", "4g", 0.3583, 0.3304, 0.5244], ["H", "4g", 0.4519, 0.2578, 0.4553], ["Br", "2f", 0.5, 0.6301, 0.25], ["Br", "4g", 0.2092, 0.1704, 0.9468]]}}, "notes_on_the_results": {"notes": ["The strongest bonds, judged by their lengths, form separate NpO₆H₁₂Br₂ groups and single Br atoms, and the shortest contact between those is H–Br at 2.27 Å. That joins two of one kind of part, and not parts of different kinds. Between atoms other than H it is O–O at 3.25 Å.", "The formation energy is relative to α-Np, O₂ molecules, H₂ molecules and solid Br₂.", "The relaxed crystal is itself among the listed phases, one built by analogy with a form of PuO₆H₁₂Br₃.", "The magnetic order is undecided, since the orders that were compared may have ended in different structures or states.", "Against the structure on which the magnetic orders were first compared, the lowest one's relaxation shifts atoms by up to 0.09 Å.", "Its band edges weren't searched for again with spin–orbit coupling, so its gap with that may be too wide."]}, "run_times": {"relaxation_and_ground_state": ["The learned potential PET-OMat, first guess at the structure, which DFT may not use (44 atoms): 14 s on 4 vCPUs (AMD EPYC).", "r²SCAN+rVV10 single point, 16 runs (spin-polarised): from 23 s (44 atoms, 18 k-points, light settings) to 1.9 min (44 atoms, 18 k-points) on 16 vCPUs, summing to 19 min.", "r²SCAN+rVV10 relaxation, 4 runs (spin-polarised): from 4.5 min (44 atoms, 18 k-points, 14 steps) to 22 min (88 atoms, 36 k-points, 7 steps) on 16 vCPUs, summing to 51 min.", "r²SCAN+rVV10 relaxation (88 atoms, 36 k-points, spin-polarised, 7 steps): 58 min on 32 vCPUs (Intel Xeon).", "r²SCAN+rVV10 relaxation, with its SCF unconverged (88 atoms, 36 k-points, spin-polarised): 13 min on 16 vCPUs (AMD EPYC).", "r²SCAN+rVV10 single point with band energies, with its SCF unconverged, 2 runs (88 atoms, 36 k-points, spin-polarised): 21 min (bands at 41 k-points) and 25 min (bands at 45 k-points) on 16 vCPUs (Intel Xeon).", "r²SCAN+rVV10 single point with band energies, 2 runs (88 atoms, 36 k-points, spin-polarised): 24 min (bands at 45 k-points) and 36 min (bands at 41 k-points) on 32 vCPUs (Intel Xeon).", "r²SCAN+rVV10 single point with band energies (88 atoms, 6 k-points, bands at 13 k-points, spin-polarised): 15 min on 16 vCPUs (Intel Xeon).", "r²SCAN+rVV10+SOC single point with band energies (88 atoms, 6 k-points, bands at 13 k-points): 39 min on 16 vCPUs (Intel Xeon).", "Together these used 112 vCPU-hours."]}}